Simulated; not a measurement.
{"formula": "CoCuSb2", "space_group": "P-3m1", "property": "orbital make-up of the electronic states", "method": {"name": "r²SCAN, with Löwdin's projections of the states", "program": "our DFT code", "known_error": "In our tests on 61 crystals, our DFT code and VASP agreed within 0.05 eV on a centre and 1 point on a share nine times in ten, but another choice of orbitals often changes a share by 10 to 60% of itself, and typically moves a centre by 0.1 eV, or by 0.3 for an early metal's d and 0.7 for a metal's p."}, "notes": ["Our DFT code projects the states on free atoms' orbitals, made orthogonal by Löwdin's method, and our own script averages over energy, so counts and shares are approximate.", "A shell's centre is the mean energy of the middle 80% of its filled states, over all its element's atoms, and its marks are the means around their 10% and 90% points. Its count includes its share of the bonds, so a formally empty shell has one too.", "Energies are from the Fermi level, and states are counted down to −12 eV, or −17 for Sb 5s and Sb 5p. A shell may have gaps between its marks, so its centre is a mean and needn't be a level. Weight in a distant band can pull a mark far out, and the centre too.", "Densities of states are of both spins, and are converged to about 5%, except beside narrow peaks and in dips. Those at the Fermi level are averaged over about 0.1 eV, so beside a steep edge they take in its tail.", "The rest of the states lies in shells that aren't named, such as most elements' outer s, or in no orbital, as between the atoms. Most metals' empty p shells aren't projected on, so their neighbours' counts and shares take in part of that weight.", "These states are calculated without spin–orbit coupling, which would split Sb 5p.", "The remaining notes are on the crystal's structure and ground state.", "r²SCAN puts the magnetic metals Cr, Fe and Co too low in energy beside many of their compounds, so one that has been made can seem unstable, most of all where that element is among its competing phases."], "caution": "The crystal's structure or ground state is in some doubt; see the notes after the results.", "structure": {"cell": {"a": 4.003, "c": 5.143}, "sites": [["Co", "1a", 0, 0, 0], ["Cu", "1b", 0, 0, 0.5], ["Sb", "2d", "1/3", "2/3", 0.2203]], "relaxed_in": "r²SCAN", "starting_structure": "a calculated one, made by putting other elements into a structure from the Materials Project or the Crystallography Open Database and relaxing it with the learned potential PET-OMat"}, "values": {"filled_shells": {"Co 3d": {"electrons_per_atom": 8.1, "centre_eV": -1.65, "lower_mark_eV": -3.6, "upper_mark_eV": -0.6}, "Cu 3d": {"electrons_per_atom": 9.7, "centre_eV": -3.44, "lower_mark_eV": -4.4, "upper_mark_eV": -2.2}, "Sb 5s": {"electrons_per_atom": 1.7, "centre_eV": -9.75, "lower_mark_eV": -11.9, "upper_mark_eV": -4.2}, "Sb 5p": {"electrons_per_atom": 3.5, "centre_eV": -3.79, "lower_mark_eV": -7.1, "upper_mark_eV": -0.9}}, "states_at_the_fermi_level_per_eV_per_atom": 0.65, "mean_states_per_eV_per_atom_in_ranges_from_the_fermi_level": {"−1.5 to 0 eV": 1.04, "−0.3 to 0 eV": 0.62, "0 to 0.3 eV": 0.56, "0 to 1.5 eV": 0.38}, "shares_at_the_fermi_level_percent": {"Co 3d": 45, "Sb 5p": 35, "Cu 3d": 8, "Sb 5s": 6, "the rest": 6}, "states_at_the_fermi_level_per_eV_per_atom_of_its_element": {"Co 3d": 1.16, "Cu 3d": 0.21, "Sb 5s": 0.079, "Sb 5p": 0.45}}, "ground_state": {"method": "r²SCAN", "program": "our DFT code", "energy_above_hull_meV_per_atom": 91, "magnetic_order": "ferromagnetic", "kind_of_order_is_decided_in_this_method": false}, "notes_on_the_results": {"notes": ["Within 1.5 eV of the Fermi level the density of states, per eV and atom and averaged over about 0.1 eV, is highest (1.71) at −1.45 eV. It stays above half of that from −1.88 to −0.73 eV, which reaches beyond those 1.5 eV. Within 1.5 eV of the Fermi level it is lowest (0.26) at +0.90 eV.", "The remaining notes are on the crystal's structure and ground state.", "The magnetic order is undecided, since the lowest states are too close to rank with confidence. DFT often gives a metal weak moments that the real one lacks, so this one's may not be real."]}, "run_times": {"this_property": ["Our DFT code, r²SCAN single point with density of states, 2 runs (4 atoms, 4,693-point k-mesh for the density of states, spin-polarised): 20 s (700 k-points) and 40 s (2,816 k-points) on 16 vCPUs (AMD EPYC)."]}}